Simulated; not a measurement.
{"series": "AlH2(MeCp)* (MeCp is methylcyclopentadienyl, C6H7), on the clean faces of conductors", "what_changes": "the face", "about": "These values are gathered from the members' own records, and the series may have further members that aren't given here. A pair of members is compared in the methods that have both. The methods disagree on it if two put it in opposite orders, each by more than any stated margin, and it's otherwise too close to tell if one is within that margin. Signs are counted likewise. A percentage is null where the mean size is within the margin. Agreement between methods doesn't show that they're right.", "quantities": [{"quantity": "the energy of AlH2(MeCp)(g) → AlH2(MeCp)*, in eV", "methods_and_checks": ["Plane-wave PAW DFT. rev-vdW-DF2 made the structures and vibrations, from starts that learned potentials proposed, and r²SCAN+rVV10, optB88-vdW and RPBE are single points on those structures. optB88-vdW is close kin to rev-vdW-DF2, so their agreement shows little, and RPBE has no dispersion, so it binds large fragments too weakly. A star marks what is adsorbed. Each fragment is alone in its cell on a clean face, where a film that grows is crowded and rough. Energies are electronic, with no zero-point energy unless they say so. Against 9 binding energies of H, O and small molecules on Ru, Rh and Ir, derived from measurements, the mean absolute error was 0.33 eV (29% of the mean size) in rev-vdW-DF2, 0.49 (43%) in r²SCAN+rVV10, 0.33 (29%) in optB88-vdW and 0.29 (25%) in RPBE. In rev-vdW-DF2, all of them were too strong. RPBE's error is mostly that of NH₃ and two alkanes, which it binds too weakly or not at all. In rev-vdW-DF2, 7 differences between them of over 0.2 eV (0.61 on average) were 25% off, and 100% had the right sign. So rev-vdW-DF2 missed our pass mark (0.2 eV and 25%, with differences under 50% off and 85% right in sign). Trends between faces are barely tested. No measured case had a halogen, a precursor or a large ligand, or was on Mo or a compound. In all 26 whole reactions that were checked against tabulated enthalpies (of metal halides, carbonyls and RuO₄), all four methods put the way from the gaseous precursor to the film too far uphill, by a mean 1.6 to 1.9 eV a molecule (47% to 57% of the mean size). Their spread doesn't show this error, and how it's shared among the steps is unknown."], "members": [{"member": "Al₃Sc(111)", "note": "In DFT 2 of its 5 starts didn't stay whole, and the lowest of those became AlH(MeCp)* + H*, so this minimum may be a high and short-lived one, whose energy is no guide to how strongly the face binds it.", "rev-vdW-DF2": -1.81, "r²SCAN+rVV10": -1.96, "optB88-vdW": -1.81, "RPBE": -0.96}, {"member": "D0₂₃-ZrAl₃(110)", "rev-vdW-DF2": -2.6, "r²SCAN+rVV10": -2.75, "optB88-vdW": -2.56, "RPBE": -1.55}], "agreement": {"margin": 0.05, "all methods but RPBE": {"on_each_member's_sign": {"agree": 2, "disagree": 0}, "on_each_pair's_order": {"agree": 1, "disagree": 0}}, "all methods": {"on_each_member's_sign": {"agree": 2, "disagree": 0}, "on_each_pair's_order": {"agree": 1, "disagree": 0}}, "r²SCAN+rVV10 against rev-vdW-DF2": {"on_each_member's_sign": {"agree": 2, "disagree": 0}, "on_each_pair's_order": {"agree": 1, "disagree": 0}, "mean_difference": -0.15, "mean_absolute_difference_as_percent_of_the_mean_size": 6.8, "mean_absolute_difference_in_changes_between_members_as_percent_of_their_mean_size": 0.0}, "optB88-vdW against rev-vdW-DF2": {"on_each_member's_sign": {"agree": 2, "disagree": 0}, "on_each_pair's_order": {"agree": 1, "disagree": 0}, "mean_difference": 0.02, "mean_absolute_difference_as_percent_of_the_mean_size": 0.9, "mean_absolute_difference_in_changes_between_members_as_percent_of_their_mean_size": 5.1}, "RPBE against rev-vdW-DF2": {"on_each_member's_sign": {"agree": 2, "disagree": 0}, "on_each_pair's_order": {"agree": 1, "disagree": 0}, "mean_difference": 0.95, "mean_absolute_difference_as_percent_of_the_mean_size": 43.1, "mean_absolute_difference_in_changes_between_members_as_percent_of_their_mean_size": 25.3}}}]}